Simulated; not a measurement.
{"formula": "TaIr2.25Co0.75", "space_group": "Pm-3m", "property": "random alloy", "of": {"alloy": "Ta(Ir1-xCox)3", "x": 0.25}, "method": {"name": "r²SCAN on a special quasirandom cell of 64 atoms, at 0 K and without the entropy of mixing", "program": "The DFT code, and icet 4.0 for the arrangement", "known_error": "We have no test on such alloys, and in our tests on six alloys of two metals, the mixing energy missed the measured or fitted one by 17 meV per atom on average, and by 48 in Cu–Au."}, "notes": ["In our tests on metals, r²SCAN made strong magnets' moments 14% too large on average, and gave moments to many that have no magnetic order, which can also shift a mixing energy.", "The distances are means over each shared site's 12 nearest atoms.", "Our list of phases has no other structure of this formula, so none was compared.", "r²SCAN puts the magnetic metals Cr, Fe and Co too low in energy beside many of their compounds, so one that has been made can seem unstable, most of all where that element is among its competing phases. In our tests, the formation energies of CoSb, Co₂P, Zr₂Co, HfCo₂, FeGe, FeSi and Cr₃Si lay about 0.1 to 0.2 eV per atom above measured ones, but those of Pt's alloys with Cr or Fe (CrPt₃, FePt, FePt₃ and Fe₃Pt) lay about as far below."], "structure": {"cell": {"a": 3.848}, "sites": [["Ta", "1a", 0, 0, 0], [{"Ir": 0.75, "Co": 0.25}, "3c", 0, 0.5, 0.5]], "relaxed_in": "r²SCAN", "starting_structure": "one between the relaxed TaIr3 and TaCo3, both begun in the structure of TaIr3, which is a measured one from the Crystallography Open Database"}, "values": {"mixing_energy_meV_per_atom": 11.8, "interaction_parameter_eV_per_shared_site": 0.084, "formation_energy_eV_per_atom": -0.571, "net_spin_moment_μB_per_atom": 0.17, "mean_sizes_of_spin_moments_in_atomic_spheres_μB": {"Ta": 0.09, "Co": 1.24}, "density_g_per_cm3": 19.17, "volume_Å3_per_atom": 14.24, "volume_above_vegards_law_percent": 1.6, "mean_nearest_neighbour_distances_Å": {"Ta–Ir": 2.73, "Ta–Co": 2.7, "Ir–Ir": 2.74, "Ir–Co": 2.7, "Co–Co": 2.71}}, "ground_state": {"method": "r²SCAN", "program": "dft", "energy_above_hull_meV_per_atom": 24}, "notes_on_the_results": {"notes": ["Among measured and predicted phases the hull is of TaIr2 (I4_1/amd), TaIr3 (Pm-3m) and Co, and lies 12 meV per atom below the end members in this structure, from which the mixing energy is taken.", "The mixing energy takes the end members on their usual meshes, and would be 11.2 meV per atom with them on the cell's own k-points. In our tests on small cells of metals, the k-points left errors of up to 4 meV per atom in the mixing energy.", "The cell's spins were started in the ferromagnetic order that was found for TaCo3. No other start was tried, so a lower state may exist, and a real alloy's spins may be disordered. The mixing energy is taken from each end member's own lowest state, which for TaIr3 has no moments.", "The structure is the supercell's average, in TaIr3's symmetry, and the atoms lie up to 0.08 Å from its sites. A learned potential took the relaxation's first steps, and DFT finished it.", "The formation energy is relative to bcc Ta, fcc Ir and ferromagnetic fcc Co (lower in r²SCAN than its usual form)."]}, "run_times": {"this_property": ["r²SCAN single point, 16 runs: from 2 s (4 atoms, 9×9×9 k-mesh, light settings) to 2.8 min (8 atoms, 432 k-points, spin-polarised, light settings) on 4 vCPUs, summing to 9.2 min.", "r²SCAN single point, 2 runs (16 atoms, spin-polarised): 26 s (256 k-points, light settings) and 42 s (1,372 k-points) on 16 vCPUs (AMD EPYC).", "r²SCAN single point (64 atoms, 5×5×5 k-mesh, spin-polarised): 2.6 h on 32 vCPUs (Intel Xeon).", "r²SCAN relaxation, 3 runs (4 atoms): from 10 s (686 k-points, 5 steps) to 36 s (864 k-points, spin-polarised, 4 steps) on 4 vCPUs, summing to 63 s.", "r²SCAN relaxation, 7 runs (spin-polarised): from 39 s (4 atoms, 4,394 k-points, 5 steps) to 3.2 h (64 atoms, 48 k-points, 6 steps) on 16 vCPUs (AMD EPYC), summing to 3.3 h.", "r²SCAN single point with band energies, 2 runs (4 atoms): 4 s (686 k-points, bands at 140 k-points) and 67 s (5,488 k-points, bands at 176 k-points, spin-polarised) on 4 vCPUs.", "r²SCAN single point with density of states (4 atoms, 2,916 k-points): 6 s on 4 vCPUs (Intel Xeon).", "r²SCAN+SOC single point with density of states (4 atoms, 2,916 k-points): 13 s on 16 vCPUs (Intel Xeon).", "The learned potential PET-OMat, first guess at the structure, which DFT may not use (4 atoms): 6 s on 4 vCPUs (AMD EPYC).", "The learned potential PET-OMat, relaxations of the shaken end members, with the choice of their supercell (64 atoms): 23 s on 4 vCPUs (AMD EPYC).", "icet and the learned potential PET-OMat, search for a special quasirandom structure, and its relaxation to start DFT from (64 atoms): 27 s on 4 vCPUs (AMD EPYC).", "Together these used 136 vCPU-hours.", "Of these, the runs added for a random alloy's supercell used 136 vCPU-hours.", "Its runs, timed or not, include those on its pure end members."]}}